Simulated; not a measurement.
{"formula": "MgHgS2", "space_group": "P3m1", "property": "infrared spectrum", "method": {"name": "r²SCAN, from the harmonic vibrations at Γ and the Born charges", "program": "dft", "known_error": "In our tests of r²SCAN on 200 measured infrared and Raman lines of 41 crystals, half of the frequencies were within 1.6% and nine in ten within 7%, soft ones worst, but no intensity was compared with a measurement."}, "notes": ["By symmetry, the optical modes are 3A1 + 3E, seen in both Raman and infrared spectra.", "Only a few kinds of bond are examined in naming a mode's motion, so it may also stretch others.", "The lines are at their harmonic, transverse frequencies. Stability away from Γ wasn't calculated. Intensities are areas, averaged over directions and for a mole of the formula as it's written. A relative one has the largest as 100. Brackets give the direction of the field that is absorbed. Only the main shares of the kinetic energy are given.", "The values leave out spin–orbit coupling."], "caution": "Some of these results are doubtful; see the notes after them.", "structure": {"cell": {"a": 4.108, "c": 6.66}, "sites": [["Mg", "1a", 0, 0, 0], ["Hg", "1b", "1/3", "2/3", 0.4892], ["S", "1a", 0, 0, 0.6309], ["S", "1b", "1/3", "2/3", 0.105]], "relaxed_in": "r²SCAN", "starting_structure": "a calculated one from the Open Quantum Materials Database"}, "values": {"infrared_active_lines": 6, "strongest_line_cm-1": 197, "its_intensity_km_per_mol": 475, "total_intensity_km_per_mol": 1510, "highest_polar_longitudinal_frequency_cm-1": 378, "lines": [{"frequency_cm-1": 46, "symmetry": "E (⊥ c)", "relative_intensity": 3, "raman_active": true, "kinetic_energy": "S 44%, Mg 34%, Hg 22%"}, {"frequency_cm-1": 149, "symmetry": "A1 (∥ c)", "relative_intensity": 16, "raman_active": true, "kinetic_energy": "S 51%, Hg 30%, Mg 19%", "motion": "stretches Hg–S"}, {"frequency_cm-1": 197, "symmetry": "E (⊥ c)", "relative_intensity": 100, "raman_active": true, "kinetic_energy": "S 90%", "motion": "stretches Hg–S"}, {"frequency_cm-1": 269, "symmetry": "A1 (∥ c)", "relative_intensity": 47, "raman_active": true, "kinetic_energy": "S 75%, Mg 25%", "motion": "stretches Hg–S"}, {"frequency_cm-1": 324, "symmetry": "A1 (∥ c)", "relative_intensity": 52, "raman_active": true, "kinetic_energy": "S 51%, Mg 48%", "motion": "stretches Mg–S"}, {"frequency_cm-1": 327, "symmetry": "E (⊥ c)", "relative_intensity": 99, "raman_active": true, "kinetic_energy": "Mg 56%, S 44%", "motion": "stretches Mg–S"}]}, "ground_state": {"method": "r²SCAN", "program": "dft", "energy_above_hull_meV_per_atom": 40, "magnetic_order": "none"}, "notes_on_the_results": {"notes": ["The second strongest line, at 327 cm⁻¹, is 99% as strong as the strongest, so a small error could make them change places.", "The Born charges, as means over directions and each element's atoms, are 1.99 for Mg, 2.51 for Hg and −2.25 for S.", "The remaining notes are on the crystal's structure and ground state.", "Another structure of this formula, one from Alexandria in space group Pna2_1, lies 5 meV per atom below the crystal.", "Without spin–orbit coupling, a narrow gap in r²SCAN of a compound of Sb, Te, Hg or Tl can be too wide as well as too narrow."]}, "run_times": {"this_property": ["r²SCAN DFPT Γ-point phonons, permittivity and Born charges with their ground state (4 atoms, 288 k-points, 1,125-point k-mesh for the density and further k-points of its own for the field's response): 25 s on 16 vCPUs (AMD EPYC)."]}}